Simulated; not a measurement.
{"formula": "TlAsO2", "space_group": "Cc", "property": "electric field gradients and quadrupole couplings", "method": {"name": "r²SCAN+rVV10", "program": "dft", "known_error": "In our tests on 74 crystals, 83 quadrupole couplings of various elements lay typically 10% from the measured ones, and within 25% four times in five, though small ones can be far off."}, "notes": ["The gradients are for atoms at rest. Vzz is the tensor's principal value of largest size. A coupling is the size of eQVzz/h, for the isotope's tabulated quadrupole moment Q (Stone, IAEA, INDC(NDS)-0833, 2021). A site's number counts its element's sites in the structure's order.", "Spin–orbit coupling is left out, which can move the gradients at and beside Tl. In our tests it moved some heavy elements' by next to nothing, and Bi's in Bi₂Se₃ by over half.", "We haven't compared a gradient at Tl with measurement, so the known error doesn't cover it.", "The remaining notes are on the crystal's structure and ground state.", "The gap in r²SCAN+rVV10 is typically 20 to 30% too narrow, by our tests.", "With spin–orbit coupling a gap in r²SCAN+rVV10 is usually too narrow, so it needn't be nearer the real one than the gap without."], "caution": "The crystal's structure or ground state is in some doubt; see the notes after the results.", "values": {"sites": {"Tl": {"Vzz_1e21_V_per_m2": 9.66, "asymmetry": 0.15}, "As": {"Vzz_1e21_V_per_m2": -29.9, "asymmetry": 0.37, "Vzz_axis": "at 41° to its shortest bond (to O)", "isotope": "75As", "quadrupole_coupling_size_MHz": 225, "highest_NQR_line_MHz": 115}, "O1": {"Vzz_1e21_V_per_m2": 8.59, "asymmetry": 0.24, "isotope": "17O", "quadrupole_coupling_size_MHz": 5.32, "highest_NQR_line_MHz": 1.58}, "O2": {"Vzz_1e21_V_per_m2": 11.1, "asymmetry": 0.71, "isotope": "17O", "quadrupole_coupling_size_MHz": 6.87, "highest_NQR_line_MHz": 1.91}}}, "structure": {"cell": {"a": 12.633, "b": 5.181, "c": 4.737, "beta": 108.98}, "sites": [["Tl", "4a", 0, 0.2508, 0], ["As", "4a", 0.2359, 0.2855, 0.7375], ["O", "4a", 0.0957, 0.2193, 0.5798], ["O", "4a", 0.2346, 0.3798, 0.1094]], "relaxed_in": "r²SCAN+rVV10", "starting_structure": "a calculated one, made by putting other elements into a structure from the Materials Project or the Crystallography Open Database and relaxing it with the learned potential PET-OMat"}, "ground_state": {"method": "r²SCAN+rVV10", "program": "dft", "energy_above_hull_meV_per_atom": 0, "magnetic_order": "none"}, "notes_on_the_results": {"notes": ["By Löwdin's projections, As's p orbital along the axis of Vzz holds 0.99 electrons, and the two across it 0.60 each on average. These counts move charge from anions to cations, so they compare only between sites with like neighbours, and to about 0.03 electron. In our tests such counts followed large changes of a gradient, but not always those of about 10%.", "The remaining notes are on the crystal's structure and ground state.", "Learned potentials relaxed some other structures of this formula and put them higher, and DFT didn't calculate them, so one may still be lower."]}, "run_times": {"this_property": ["r²SCAN+rVV10 single point with electric field gradients (8 atoms, 256 k-points): 37 s on 4 vCPUs (Intel Xeon).", "r²SCAN+rVV10 single point (8 atoms, 256 k-points): 45 s on 4 vCPUs (Intel Xeon).", "Together these used 5.5 vCPU-minutes."]}}